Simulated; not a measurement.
{"formula": "YInV2O8", "space_group": "I-4m2", "property": "large polarons", "method": {"name": "r²SCAN, by Fröhlich's model and Feynman's solution of it, from the band masses, the Born charges and the vibrations at Γ", "program": "dft", "known_error": "In our tests on six simple semiconductors and halides, the electrons' coupling lay within 20% of the value that follows from measurements in five (listed by Devreese, arXiv:cond-mat/0004497) and was half of it in CuCl (whose measured phonon we took from memory), and holes, edges of d or f bands and compounds of Pb, Bi or Po weren't tested."}, "notes": ["Spin–orbit coupling is left out. Where an edge is made of the levels of In, other than s levels, it can change that carrier's mass severalfold, and the other values change with the mass.", "Masses are in electron masses, at the polar phonons' energy from each band edge, and α is the Fröhlich coupling. The model leaves out short-range forces, which can trap a carrier whatever its α.", "The remaining notes are on the crystal's structure and ground state.", "In our tests on thirteen oxides of pentavalent V, the gap in r²SCAN was from 13% narrower than the measured one to 30% wider, and more often wider."], "caution": "Some of these results are doubtful; see the notes after them.", "values": {"electron_frohlich_coupling": 3.71, "electron_polaron_binding_meV": 235, "electron_polaron_mass_m_e": 5.2, "hole_frohlich_coupling": 5.37, "hole_polaron_binding_meV": 346, "hole_polaron_mass_m_e": null, "mean_longitudinal_polar_phonon_meV": 60}, "structure": {"cell": {"a": 6.983, "c": 6.282}, "sites": [["Y", "2a", 0, 0, 0], ["In", "2c", 0, 0.5, 0.25], ["V", "2b", 0, 0, 0.5], ["V", "2d", 0, 0.5, 0.75], ["O", "8i", 0.1905, 0, 0.6718], ["O", "8i", 0.3134, 0, 0.0758]], "relaxed_in": "r²SCAN", "starting_structure": "a calculated one from the Alexandria database"}, "ground_state": {"method": "r²SCAN", "program": "dft", "energy_above_hull_meV_per_atom": 46, "magnetic_order": "none"}, "notes_on_the_results": {"notes": ["ε∞ is 4.25 and ε₀ is 14.1, and 1/ε∞ − 1/ε₀, as a mean over directions, is 0.160. The longitudinal polar modes that screen most lie between 29 and 119 meV. One mean stands for them only roughly.", "Electrons, at Γ: the conductivity mass is 2.1, and α uses ⟨√m⟩² = 2.1. Summed over the polar modes, α is 3.71, and with a mean phonon of 60 meV the length √(ħ/2mω) is 5.4 Å. The polaron is bound by 235 meV, and its mass is 5.2. So heavy a carrier, with so short a length, may really be a small polaron, which this model doesn't describe.", "Holes, at Γ: the conductivity mass is 4.0, and α uses ⟨√m⟩² = 4.3. Summed over the polar modes, α is 5.37, and with a mean phonon of 59 meV the length √(ħ/2mω) is 3.8 Å. The polaron is bound by 346 meV, and its mass is 24. With the band's anisotropy, the coupling is taken to add to the polaron's mass as α = 5.76 would in a round band. The polaron's mass counts as no value, since at so strong a coupling it rises steeply with any error in α, and the carrier may trap itself.", "In this method a strain lowers the structure's energy, so it is mechanically unstable, and these values are for it undistorted."]}, "run_times": {"this_property": ["r²SCAN DFPT Γ-point phonons, permittivity and Born charges with their ground state (12 atoms, 4×4×4 k-mesh, further k-points of its own for the field's response): 32 s on 16 vCPUs (Intel Xeon).", "r²SCAN single point with band energies (12 atoms, 4×4×4 k-mesh, bands at 49 k-points): 19 s on 4 vCPUs (Intel Xeon).", "Together these used 9.8 vCPU-minutes."]}}